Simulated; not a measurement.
{"formula": "GeSi2H", "space_group": "P-3m1", "property": "effective masses", "method": {"name": "r²SCAN+rVV10 without spin–orbit coupling or phonons, as the bare bands' conductivity masses, averaged over each edge's carriers at 300 K", "program": "The DFT code and BoltzTraP2 26.3.1", "known_error": "In our tests against HSE06 with spin–orbit coupling, r²SCAN's mean masses were 8% off for the electrons of 12 semiconductors and 13% off for the holes of nine, which were mostly too light."}, "notes": ["A carrier's mass is the harmonic mean over directions.", "The distance to the next band is the least at one k-point, among the states within 0.1 eV of the edge.", "Spin–orbit coupling splits a degenerate valence top, and can make the holes' density-of-states mass lighter.", "Coordinates of k are in the reciprocal axes of the conventional cell."], "caution": "The crystal's structure or ground state is in some doubt; see the notes after the results.", "structure": {"cell": {"a": 3.886, "c": 11.332}, "sites": [["Ge", "2d", "1/3", "2/3", 0.0387], ["Si", "2d", "1/3", "2/3", 0.2509], ["Si", "2d", "1/3", "2/3", 0.6841], ["H", "2d", "1/3", "2/3", 0.5523]], "relaxed_in": "r²SCAN+rVV10", "starting_structure": "a calculated one, made by putting other elements into a structure from the Materials Project or the Crystallography Open Database and relaxing it with the learned potential PET-OMat"}, "values": {"electron_mass_mₑ": 0.32, "electron_masses_by_direction_mₑ": {"in the ab plane": 0.23, "along c": 1.3}, "electron_density_of_states_mass_mₑ": 2.0, "effective_density_of_conduction_states_at_300_K_per_cm3": 7.2e+19, "conduction_bottom_at": "near k = (0.43, 0, 0.3)", "distance_to_the_next_conduction_band_eV": 0.18, "hole_mass_mₑ": 0.44, "hole_masses_by_direction_mₑ": {"in the ab plane": 0.29, "along c": 40}, "hole_density_of_states_mass_mₑ": 1.4, "effective_density_of_valence_states_at_300_K_per_cm3": 4e+19, "valence_top_at": "A", "distance_to_the_next_valence_band_eV": 0.0}, "ground_state": {"method": "r²SCAN+rVV10", "program": "dft", "energy_above_hull_meV_per_atom": 44, "magnetic_order": "none"}, "notes_on_the_results": {"notes": ["Two bands meet at the valence top, to within 5 meV.", "The remaining notes are on the crystal's structure and ground state.", "At its size, the gap in r²SCAN+rVV10 is typically 20 to 40% too narrow, by our tests, and can be under half the real one."]}, "run_times": {"this_property": ["r²SCAN+rVV10 single point with band energies, 3 runs (8 atoms, 192 k-points): from 6 s (bands at 1 k-point) to 18 s (bands at 77 k-points) on 4 vCPUs (Intel Xeon), summing to 33 s.", "r²SCAN+rVV10 single point with band energies, 4 runs (8 atoms, 192 k-points): from 6 s (bands at 197 k-points) to 7 s (bands at 241 k-points) on 16 vCPUs (Intel Xeon), summing to 25 s.", "BoltzTraP2, band interpolation and Boltzmann transport (8 atoms, 4 bands, 533 irreducible k-points): 35 s on 4 vCPUs (Intel Xeon).", "Together these used 11 vCPU-minutes."]}}